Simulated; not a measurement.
{"formula": "Y2Cr4Si3C3", "space_group": "C2/c", "property": "altermagnetism and spin splitting", "method": {"name": "r²SCAN", "program": "dft", "known_error": "Its classing of a given order agreed with a second analysis for all 137 antiferromagnets in our tests, so it is as sure as the calculated order and structure."}, "notes": ["The remaining notes are on the crystal's structure and ground state.", "r²SCAN puts the magnetic metals Cr, Fe and Co too low in energy beside many of their compounds, so one that has been made can seem unstable, most of all where that element is among its competing phases.", "r²SCAN can give a metal moments that are too large, or that the real one lacks, and can choose the wrong order."], "values": {"is_altermagnet": false, "largest_spin_moment_within_a_sphere_μB": 1.52, "best_other_order_less_best_altermagnet_meV_per_magnetic_atom": -74}, "structure": {"cell": {"a": 9.133, "b": 5.281, "c": 13.177, "beta": 103.22}, "sites": [["Y", "8f", 0.0397, 0.0795, 0.8802], ["Cr", "8f", 0.1092, 0.4061, 0.079], ["Cr", "8f", 0.2289, 0.4224, 0.4212], ["Si", "4e", 0, 0.426, 0.25], ["Si", "8f", 0.2467, 0.1637, 0.2502], ["C", "4c", 0.25, 0.25, 0], ["C", "8f", 0.0903, 0.2702, 0.5001]], "relaxed_in": "r²SCAN", "starting_structure": "a calculated one from the Open Quantum Materials Database"}, "ground_state": {"method": "r²SCAN", "program": "dft", "energy_above_hull_meV_per_atom": 64, "magnetic_order": "antiferromagnetic"}, "notes_on_the_results": {"notes": ["In the calculated order, spins are opposed in all of the Cr1–Cr2 pairs at 2.72 Å and in all of the Cr1–Cr1 pairs at 2.72 Å. An element's sites are numbered as they come in the structure. The real crystal's pattern can be another.", "It isn't an altermagnet, since an inversion takes one spin's atoms to the other's, which makes the two spins' bands the same at every k-point. Of the orders that were searched, the best altermagnet lies 74 meV per Cr higher. That compares the best order of each sort on the structure and k-points of the search's rougher runs, and so leaves out what each gains by relaxing."]}}